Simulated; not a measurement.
{"title": "Au dissolved in TiB₂", "series": ["Au in conducting borides, oxides and phosphides, between the sites", "Au in conducting borides, oxides and phosphides, on a metal's site", "Au in conducting borides, oxides and phosphides, on a non-metal's site", "Guests in TiB₂, between the sites", "Guests in TiB₂, on the B site", "Guests in TiB₂, on the Ti site"], "method": "Plane-wave PAW DFT in our DFT code, in a neutral periodic cell of the ideal crystal, of fixed size, at 0 K, with no zero-point energy or spin–orbit coupling. The learned potential PET-OMat-S 1.0 proposed starting structures, and gives none of the values. r²SCAN relaxed them with quicker settings: a 2×2×2 k-mesh, a smearing of 0.2 eV, coarser grids, larger cores for a host's late metals, and plane waves that fade out around 390 eV. r²SCAN's energies are single points at those structures, on a 6×6×5 mesh (interpolated from a coarser one) with that cutoff at 450 eV and a search for lower electronic and magnetic states, and are extrapolated from a smearing of 0.1 eV to none. PBEsol, RPBE and optB86b-vdW gave single points on the coarse mesh, with spin only where r²SCAN has moments and with those structures stretched to each one's own lattice, and take r²SCAN's correction for the mesh.", "definitions": "A solution energy is that of putting one guest atom in the crystal, and is positive where that costs energy. The guest comes from face-centred cubic Au. A removed host atom goes to a reservoir at either of two limits. Each is where the host meets that pure element (hexagonal close-packed Ti; α-rhombohedral B) or, if that comes first, where the other element's vacancies cost nothing. Each method has its own limits, which are named as in r²SCAN. These are outer bounds, which ignore antisites, the host's other compounds and any that the guest would form. A relaxation volume is by how much the defect would swell the crystal at a fixed shape (which the bulk modulus also assumes), from the cell's pressure. The strain energy is roughly what that swelling would take off the solution energy, and hasn't been taken off. A route's highest saddle includes the making of any vacancy, and so is its activation energy in equilibrium, along its easiest direction. Routes and sites that aren't listed aren't compared, and may be lower.", "known_errors": "These solution energies haven't been checked against measurements. Interstitials' barriers in compounds haven't been checked against measurements. In compounds, activation energies were on average 51% off the measured ones, and 9 of 10 were too high. That misses our mark for the values. In tests, a final mesh 1.6 times as dense moved 9 solution energies by 0.03 eV on average (0.9% of their size, and 0.06 eV at most). Cells of twice the size moved 15 solution energies by 0.05 eV on average (1.4% of their size, and 0.19 eV at most). VASP in our DFT code's place moved 9 solution energies by 0.01 eV on average (0.3% of their size, and 0.03 eV at most).", "doubts": ["Some of these results are doubtful; see the notes after them."], "host": {"name": "TiB₂", "structure": "AlB₂ type", "space_group": "P6/mmm (191)", "r²SCAN lattice constants, Å": [3.025, 3.025, 3.222], "r²SCAN bulk modulus, GPa": 263, "supercell": "192 sites, at least 12.1 Å from their images", "formation energy, eV per atom": {"r²SCAN": -1.12, "PBEsol": -1.13, "RPBE": -1.04, "optB86b-vdW": -1.1}, "r²SCAN mean Bader charges, e": {"Ti": 1.54, "B": -0.77}, "r²SCAN chemical potentials, in eV from the pure elements'": {"Ti-rich": {"Ti": 0.0, "B": -1.68}, "B-rich": {"Ti": -3.36, "B": 0.0}}}, "sites": {"on the Ti site": {"solution energy, eV": {"against pure Ti": {"r²SCAN": 7.78, "PBEsol": 7.5, "RPBE": 7.25, "optB86b-vdW": 7.44}, "Ti-rich": {"r²SCAN": 7.78, "PBEsol": 7.5, "RPBE": 7.25, "optB86b-vdW": 7.44}, "B-rich": {"r²SCAN": 4.42, "PBEsol": 4.11, "RPBE": 4.15, "optB86b-vdW": 4.15}}, "agreement": "r²SCAN, PBEsol, RPBE and optB86b-vdW put its value against pure Ti from 7.25 to 7.78 eV, a spread of 7% of r²SCAN's value.", "in r²SCAN": {"guest's nearest atoms' distances, Å": {"B": [2.45, 2.45, 2.45, 2.45, 2.45, 2.45, 2.45, 2.45, 2.45, 2.45, 2.45, 2.45], "Ti": [3.01, 3.02, 3.02, 3.02, 3.02, 3.02]}, "guest's Bader charge, e": -0.04, "guest's Bader volume, Å³": 15.0, "guest's moment, μB": 0.0, "relaxation volume, Å³": 5.9, "those distances in the perfect crystal, Å": {"B": [2.38, 2.38, 2.38, 2.38, 2.38, 2.38, 2.38, 2.38, 2.38, 2.38, 2.38, 2.38], "Ti": [3.02, 3.02, 3.02, 3.02, 3.02, 3.02]}, "guest's distance from the site, Å": 0.01, "largest move of a host atom, Å": 0.09, "strain energy of the fixed cell, eV": 0.02, "atoms around the guest (x y z from it, Å)": "B 0.00 -1.76 1.69; B 0.00 -1.76 -1.69; B -1.53 -0.88 1.69; B -1.53 -0.88 -1.69; B 1.53 -0.88 1.69; B 1.53 -0.88 -1.69; B -1.53 0.89 1.69; B -1.53 0.89 -1.69; B 1.53 0.89 1.69; B 1.53 0.89 -1.69; B 0.00 1.78 1.69; B 0.00 1.78 -1.69; Ti -1.51 -2.61 0.00; Ti 1.51 -2.61 0.00; Ti -3.02 0.01 0.00; Ti 3.02 0.01 0.00; Ti -1.51 2.62 0.00; Ti 1.51 2.62 0.00; Ti 0.00 0.01 3.28; Ti 0.00 0.01 -3.28"}}, "on the B site": {"solution energy, eV": {"against pure B": {"r²SCAN": 6.88, "PBEsol": 6.84, "RPBE": 6.67, "optB86b-vdW": 6.81}, "Ti-rich": {"r²SCAN": 5.2, "PBEsol": 5.15, "RPBE": 5.12, "optB86b-vdW": 5.16}, "B-rich": {"r²SCAN": 6.88, "PBEsol": 6.84, "RPBE": 6.67, "optB86b-vdW": 6.81}}, "agreement": "r²SCAN, PBEsol, RPBE and optB86b-vdW put its value against pure B from 6.67 to 6.88 eV, a spread of 3% of r²SCAN's value.", "in r²SCAN": {"guest's nearest atoms' distances, Å": {"B": [2.0, 2.0, 2.0], "Ti": [2.52, 2.52, 2.52, 2.52, 2.52, 2.52]}, "guest's Bader charge, e": -1.63, "guest's Bader volume, Å³": 17.4, "guest's moment, μB": 0.0, "relaxation volume, Å³": 19.1, "those distances in the perfect crystal, Å": {"B": [1.75, 1.75, 1.75]}, "guest's distance from the site, Å": 0.0, "largest move of a host atom, Å": 0.26, "strain energy of the fixed cell, eV": 0.18, "atoms around the guest (x y z from it, Å)": "B -1.73 1.00 0.00; B 0.00 -2.00 0.00; B 1.73 1.00 0.00; Ti 1.61 -0.93 1.70; Ti 0.00 1.86 1.70; Ti -1.61 -0.93 -1.70; Ti -1.61 -0.93 1.70; Ti 1.61 -0.93 -1.70; Ti 0.00 1.86 -1.70; B 1.54 -2.67 0.00; B -3.08 0.00 0.00; B -1.54 -2.67 0.00; B -1.54 2.67 0.00; B 3.08 0.00 0.00; B 1.54 2.67 0.00; B 0.00 0.00 3.22; B 0.00 0.00 -3.22"}}, "added, as an interstitial": {"solution energy, eV": {"r²SCAN": 11.5, "PBEsol": 11.22, "RPBE": 11.05, "optB86b-vdW": 11.21}, "agreement": "r²SCAN, PBEsol, RPBE and optB86b-vdW put it from 11.05 to 11.50 eV, a spread of 4% of r²SCAN's value.", "in r²SCAN": {"form": "The guest is on a site of B, 0.03 Å from its centre. An atom of B (2.1 Å from the guest) lies off the sites, 1.68 Å from an atom of B.", "guest's nearest atoms' distances, Å": {"B": [2.01, 2.01, 2.01, 2.09], "Ti": [2.51, 2.52, 2.54, 2.54]}, "guest's Bader charge, e": -1.43, "guest's Bader volume, Å³": 16.7, "guest's moment, μB": 0.0, "relaxation volume, Å³": 27.5, "atoms around the guest (x y z from it, Å)": "B 1.74 1.00 0.00; B -1.73 1.02 0.05; B 0.02 -2.01 0.05; B 1.10 0.64 -1.66; Ti -1.62 -0.94 -1.66; Ti -1.59 -0.92 1.72; Ti 1.60 -0.93 1.73; Ti -0.01 1.86 1.73; Ti 1.72 -1.19 -1.63; Ti -0.17 2.08 -1.63; B -3.08 0.01 0.04; B -1.53 -2.67 0.04; B 1.53 2.70 0.07; B 3.11 -0.03 0.07; B 0.03 0.02 -3.11; B 1.55 -2.71 0.08; B -1.57 2.70 0.08; B 0.00 0.00 3.25; B -3.03 -1.75 0.03", "strain energy of the fixed cell, eV": 0.38}}}, "compared": {"Ti-rich": {"lowest of these sites": {"r²SCAN": "B site", "PBEsol": "B site", "RPBE": "B site", "optB86b-vdW": "B site"}, "each route's highest saddle over the guest on its lowest site, eV": {"as an interstitial": {"r²SCAN": 9.11, "PBEsol": 8.96, "RPBE": 8.64, "optB86b-vdW": 8.75}, "by Ti vacancies": {"r²SCAN": 12.47, "PBEsol": 12.82, "RPBE": 11.56, "optB86b-vdW": 12.25}}, "lowest of these routes": {"r²SCAN": "as an interstitial", "PBEsol": "as an interstitial", "RPBE": "as an interstitial", "optB86b-vdW": "as an interstitial"}}, "B-rich": {"lowest of these sites": {"r²SCAN": "Ti site", "PBEsol": "Ti site", "RPBE": "Ti site", "optB86b-vdW": "Ti site"}, "each route's highest saddle over the guest on its lowest site, eV": {"as an interstitial": {"r²SCAN": 9.89, "PBEsol": 10.0, "RPBE": 9.62, "optB86b-vdW": 9.76}, "by Ti vacancies": {"r²SCAN": 6.52, "PBEsol": 7.08, "RPBE": 6.32, "optB86b-vdW": 6.68}}, "lowest of these routes": {"r²SCAN": "by Ti vacancies", "PBEsol": "by Ti vacancies", "RPBE": "by Ti vacancies", "optB86b-vdW": "by Ti vacancies"}}}, "notes_on_the_results": {"doubts": ["The route as an interstitial has doubts, which its own record lists.", "The route by Ti vacancies has doubts, which its own record lists."]}, "run_times": ["r²SCAN relaxation of the perfect supercell, in our DFT code (192 atoms): 76 s on 16 vCPUs (AMD EPYC).", "r²SCAN single points at the full cutoff, on the fine mesh with a search for lower electronic states, and on the coarse mesh, in our DFT code, 7 runs (192 to 193 atoms): 765 to 2,315 s each on 16 vCPUs (AMD EPYC, Intel Xeon).", "single points in PBEsol, RPBE, optB86b-vdW, in our DFT code, 4 runs (192 to 193 atoms): 139 to 784 s each on 8 vCPUs (AMD EPYC, AMD EPYC 9755).", "relaxations of a reference crystal or molecule in each functional, in our DFT code, 8 runs (1 to 36 atoms): 7 to 37 s each on 8 vCPUs (AMD EPYC, Intel Xeon).", "a search for single sites' forms with the learned potential PET-OMat-S 1.0, which only proposes structures, 2 runs (192 atoms): 165 to 170 s each on 4 vCPUs (AMD EPYC).", "r²SCAN relaxations of one site, in our DFT code, 2 runs (192 atoms): 95 to 114 s each on 8 vCPUs (AMD EPYC).", "a search for forms and paths with the learned potential PET-OMat-S 1.0, which only proposes structures (193 atoms): 2,590 s on 8 vCPUs (AMD EPYC).", "a stretch of the search for the lowest path, which is many r²SCAN relaxations and elastic bands, in our DFT code, 3 runs (193 atoms): 735 to 2,962 s each on 16 vCPUs (AMD EPYC, Intel Xeon)."]}